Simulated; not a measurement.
{"film": "amorphous In–Ga oxide (In:Ga = 3:1)", "defect": "one H in an oxygen vacancy", "method": "Plane-wave PAW DFT in VASP 6.6.1, with the potentials In_d, Ga_d_GW, Zn, O and H, at 450 eV, in a periodic amorphous cell of about 72 metal atoms, made self-consistent at the one k-point (¼, ¼, ¼). Each run begins with a rough one in PBEsol, which in a charged cell gives a BRMIX warning, as it starts from neutral atoms. Every run is a single point at a structure that r²SCAN relaxed in our DFT code, in a cell that a learned potential had quenched. A defect's structure is a minimum from a search about one site. It needn't be the lowest there, nor its charge the stable one. The cell has one defect for about 100 O, and a uniform background cancels any charge. Its O are matched to the perfect film's by the least movement, which also names any vacant site, and a distance from the defect is from the nearest of that site and its H. r²SCAN and LAK are meta-GGAs, and HSE06 is a screened hybrid. A quadrupole coupling, as NMR sees it, is C_Q = eQV_zz/h, where V_zz is the largest principal value in size of the electric field gradient at the nucleus, with the atoms at rest and no spin. η is that tensor's asymmetry, from 0 to 1, and near 1 the sign of C_Q means little. Q is 2.85783 for ²H, −25.58 for ¹⁷O, 772 for ¹¹⁵In, 107 for ⁷¹Ga and 122 for ⁶⁷Zn, in mb (Pyykkö, Mol. Phys. 116, 1328, 2018), the last good to 8%. The cores are frozen, so their polarisation is left out. The atoms described are any H, any hydroxyl's O, the nearest metal to any H on metal and, where electrons are trapped, the nearby metal or pair of metals whose spheres gain most s electrons in r²SCAN. Beside an H, those must also match the metals that hold the electrons in our DFT code. If that leaves no O or no metal, the most changed one is added, which is that within 4 Å whose 1s level the defect moves most, up or down. In, Ga and Zn count as bonded to O within 2.65, 2.35 and 2.5 Å, and to H within 2.45, 2.2 and 2.25, and H to O within 1.3.", "film's_making": "The film is modelled by 8 cubic, periodic and stoichiometric cells of 180 atoms, with no surface and no hydrogen of their own. A learned potential cooled each from a melt, at 10 K/ps from 1,900 to 700 K, at no pressure. r²SCAN relaxed the cells to zero pressure, though a cube keeps a shear stress of about 1 GPa, and aged them: it put a vacancy (neutral, and +2) or a proton at each O, or a hydride beside each metal atom, relaxed, undid that and relaxed again, and kept any form that was over 0.04 eV lower with no O–O or metal–metal bond. A wider search can still find lower ones. A sputtered or ALD film isn't made so, and its structure may differ.", "known_errors": "Against PySCF's r²SCAN with all electrons in 11 small molecules, the gradients at In, Ga and Zn were on average 10 to 12% too small with the usual potentials, and 2 to 4% with semicore ones, which free the next s and p shells. With either they were about 4% too small at O, and 3% too large at H. In four cells of amorphous InGaZnO₄, semicore potentials raised In's by 10%, Ga's by 9% and Zn's by 4%. No value here is corrected for that. In five defects' cells with the usual potentials, a cutoff of 600 eV or four k-points moved an element's in r²SCAN by under 1% on average. No larger cell was tried, and no second code has repeated a film.", "lab_check": "Against seven measured couplings of Zn, Ga and O in crystalline oxides and hydroxides, r²SCAN's median miss was 20%, which misses our bar of 15%, LAK's 20% and HSE06's 18%. r²SCAN's were 20 to 26% too small at three Ga, 43% at the one Zn, and up to 17% too large at three O. With semicore potentials, which we tried afterwards, its median miss was 18%. We found none at In or H, or in a film.", "series": "Quadrupole couplings: single H atoms in oxygen vacancies in amorphous In–Ga oxide (In:Ga = 3:1)", "cell": {"name": "cell 1, site 102", "atoms_with_no_defect": "In54 Ga18 O108", "side_Å": 13.27, "film's_density_g/cm³": 6.51}, "charge": "+1", "hydrogen_is": "H on metal", "metals_about_the_vacant_site_in_the_perfect_film": "In2Ga2", "atoms_within_4_Å_of_the_defect_or_described_below,_by_their_numbers_in_this_cell,_xyz_in_Å": "the vacant site: 0.15 -0.04 -0.54; H 179: 0.00 0.00 0.00; Ga 57: 0.96 -0.62 1.24; In 53: -1.87 0.62 -0.23; Ga 61: -0.36 -1.40 -2.26; O 118: 0.04 0.18 -3.09; O 81: 1.68 2.12 -0.32; In 32: 0.64 1.99 -2.21; O 92: -2.13 -0.90 -1.73; O 111: 0.10 -2.10 1.79; O 158: 2.70 -0.57 0.62; O 123: -0.30 -2.84 -1.11; O 73: -1.20 2.44 -1.25; O 169: 1.10 0.55 2.65; O 168: -1.86 1.81 1.46; O 101: -2.72 -1.02 1.03; O 164: 2.23 -1.91 -1.96; Ga 56: 3.22 1.16 0.04; In 20: -0.75 1.41 3.26; In 50: -0.80 3.54 0.68; In 46: -2.76 -2.60 -0.45; In 9: -1.85 -2.13 2.62; In 17: 0.16 -3.92 0.68", "about_this_form": ["A wider search in r²SCAN has since found a lower form at this site and charge."], "nuclei": [{"nucleus": "²H of atom 179", "is": "an H on metal", "neighbours_(and_how_many_O_each_metal_has)": "Ga at 1.69 Å (3 O), In at 1.99 Å (5 O); nearest O at 2.73 and 2.76 Å", "C_Q_MHz": {"r²SCAN": 0.066, "LAK": 0.069, "HSE06": 0.069}, "η": {"r²SCAN": 0.23, "LAK": 0.23, "HSE06": 0.23}}, {"nucleus": "¹⁷O of atom 92", "is": "the most changed O within 4 Å", "neighbours_(and_how_many_O_each_metal_has)": "Ga at 1.92 Å (4 O), In at 2.15 Å (5 O), In at 2.22 Å (6 O), In at 2.23 Å (6 O)", "from_the_defect_Å": 2.71, "in_the_perfect_film": "Ga at 1.99 Å (5 O), In at 2.17 Å (6 O), In at 2.18 Å (6 O), In at 2.21 Å (6 O)", "moved_from_there_Å": 0.09, "in_the_perfect_film_in_r²SCAN": {"C_Q_MHz": -2.03, "η": 0.86}, "C_Q_MHz": {"r²SCAN": 2.33, "LAK": 2.22, "HSE06": 2.38}, "η": {"r²SCAN": 0.7, "LAK": 0.69, "HSE06": 0.72}}, {"nucleus": "⁷¹Ga of atom 57", "is": "the nearest metal to an H on metal", "neighbours": "O at 1.80, 1.83 and 1.85 Å; H at 1.69 Å; nearest metal Ga at 3.11 Å", "from_the_defect_Å": 1.69, "in_the_perfect_film": "O at 1.81, 1.85, 1.86 and 1.89 Å; nearest metal Ga at 3.05 Å", "moved_from_there_Å": 0.18, "in_the_perfect_film_in_r²SCAN": {"C_Q_MHz": 19.0, "η": 0.56}, "C_Q_MHz": {"r²SCAN": -18.3, "LAK": -18.2, "HSE06": -19.3}, "η": {"r²SCAN": 0.93, "LAK": 0.92, "HSE06": 0.92}}], "other_atoms_within_4_Å": {"columns": "the atom (and its neighbours), its distance from the defect in Å, C_Q in MHz in the perfect film in r²SCAN, the same here in r²SCAN, LAK and HSE06, and η here in r²SCAN", "rows": ["In 53 (5 O and 1 H, was 6 O) 1.99 173 -170 -168 -180 0.29", "Ga 61 (4 O, was 5 O) 2.25 24.3 35.6 35.7 36.7 0.76", "O 118 (In2Ga) 2.56 3.83 5.34 5.04 5.54 0.10", "O 81 (In2Ga) 2.66 4.27 4.25 4.03 4.39 0.41", "In 32 (5 O, was 6 O) 2.68 289 264 260 277 0.85", "O 111 (In2Ga) 2.76 5.08 4.91 4.52 5.14 0.80", "O 158 (InGa2) 2.83 4.52 4.81 4.50 5.02 0.40", "O 123 (In3Ga) 2.89 3.60 -4.24 -4.02 -4.41 0.89", "O 73 (In4) 2.91 0.91 1.14 1.05 1.22 0.96", "O 169 (In2Ga) 2.92 6.09 5.89 5.43 6.17 0.32", "O 168 (In4) 2.97 -1.27 -1.39 -1.36 -1.42 0.89", "O 101 (In4) 3.09 1.53 1.42 1.35 -1.52 0.95", "O 164 (In3) 3.13 -3.90 -3.46 -3.26 -3.66 0.64", "Ga 56 (4 O) 3.35 13.6 -11.8 -11.9 -12.2 0.96", "In 20 (6 O) 3.63 -99 -97 -96 -102 0.69", "In 50 (5 O) 3.69 222 213 211 224 0.99", "In 46 (6 O) 3.82 248 311 309 325 0.72", "In 9 (6 O) 3.85 -120 -126 -125 -131 0.41", "In 17 (6 O) 3.98 155 160 157 167 0.34"]}, "run_times": ["r²SCAN ground state, with core levels and field gradients, in VASP, 2 runs (180 atoms): 640 to 710 s each on 16 vCPUs (AMD EPYC, Intel Xeon).", "LAK ground state, with core levels and field gradients, in VASP (180 atoms): 1,050 s on 16 vCPUs (AMD EPYC).", "HSE06 ground state, with core levels and field gradients, in VASP (180 atoms): 3,894 s on 16 vCPUs (AMD EPYC)."]}